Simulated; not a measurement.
{"formula": "Mg2MnHfO6", "space_group": "R3", "property": "orbital make-up of the electronic states", "method": {"name": "r²SCAN+U (U = 1.7 eV on Mn), with Löwdin's projections of the states", "program": "our DFT code", "known_error": "In our tests on eleven compounds of Cr to Ni, VASP's U, which acts on other orbitals than our DFT code's, gave the d states 1 to 9 points more of the valence edge, in one made the lowest empty state another band's, and moved the d states' centre up by up to 0.4 eV and the anion's p down by up to 0.6 in the five where those were compared, while another choice of orbitals often changes a share by 10 to 60% of itself."}, "notes": ["Our DFT code projects the states on free atoms' orbitals, made orthogonal by Löwdin's method, and our own script averages over energy, so counts and shares are approximate.", "A shell's centre is the mean energy of the middle 80% of its filled states, over all its element's atoms, and its marks are the means around their 10% and 90% points. Its count includes its share of the bonds, so a formally empty shell has one too.", "What a shell has below the lowest energy that is counted, as in the 2s bands of N, O and F, is left out, so its count can be short.", "Energies are from the valence-band top, and states are counted down to −12 eV. A shell may have gaps between its marks, so its centre is a mean and needn't be a level. Weight in a distant band can pull a mark far out, and the centre too.", "The U lowers the filled states of the shell that it acts on and raises the empty ones, so these figures depend on its size.", "The shares of the highest filled and the lowest empty state are means over any states that are degenerate with them. Those within 0.3 eV can differ, since a flatter band nearby can outweigh that state.", "The rest of the states lies in shells that aren't named, such as most elements' outer s, or in no orbital, as between the atoms. Most metals' empty p shells aren't projected on, so their neighbours' counts and shares take in part of that weight.", "These states are calculated without spin–orbit coupling, which would split Hf 5d.", "The remaining notes are on the crystal's structure and ground state.", "In our tests on oxides, the gap in r²SCAN with a U missed measured ones by 0.5 eV on average, and was about as often too wide as too narrow.", "r²SCAN+U can choose the wrong magnetic order, or give one to a crystal that really has none."], "values": {"filled_shells": {"Mn 3d": {"electrons_per_atom": 4.8, "centre_eV": -3.58, "lower_mark_eV": -5.2, "upper_mark_eV": -1.0}, "Hf 5d": {"electrons_per_atom": 1.7, "centre_eV": -3.23, "lower_mark_eV": -4.8, "upper_mark_eV": -1.2}, "O 2p": {"electrons_per_atom": 5.1, "centre_eV": -2.14, "lower_mark_eV": -4.4, "upper_mark_eV": -0.4}}, "shares_within_0.3_eV_of_the_valence_band_top_percent": {"O 2p": 89, "Mn 3d": 8, "Hf 5d": 1, "the rest": 2}, "shares_within_0.3_eV_of_the_conduction_band_bottom_percent": {"Mn 3d": 49, "O 2p": 35, "Hf 5d": 8, "the rest": 7}, "shares_of_the_highest_filled_state_percent": {"O 2p": 93, "Mn 3d": 5, "the rest": 2}, "shares_of_the_lowest_empty_state_percent": {"Mn 3d": 50, "O 2p": 31, "Hf 5d": 11, "the rest": 7}, "other_spins_edge_below_the_valence_band_top_eV": 0.17, "other_spins_edge_above_the_conduction_band_bottom_eV": 1.1, "top_and_bottom_have_opposite_spins": false}, "structure": {"cell": {"a": 5.121, "c": 13.762}, "sites": [["Mg", "3a", 0, 0, 0], ["Mg", "3a", 0, 0, 0.4936], ["Mn", "3a", 0, 0, 0.7015], ["Hf", "3a", 0, 0, 0.2088], ["O", "9b", 0.0386, 0.337, 0.7715], ["O", "9b", 0.0479, 0.6784, 0.2772]], "relaxed_in": "r²SCAN+U (U = 1.7 eV on Mn)", "starting_structure": "a calculated one from the Alexandria database"}, "ground_state": {"method": "r²SCAN+U", "program": "our DFT code", "energy_above_hull_meV_per_atom": 83, "magnetic_order": "ferromagnetic"}, "run_times": {"this_property": ["Our DFT code, r²SCAN+U single point with density of states (10 atoms, 6×6×6 k-mesh, 13×13×13 k-mesh for the density of states, spin-polarised): 49 s on 16 vCPUs (AMD EPYC)."]}}